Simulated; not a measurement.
{"formula": "K2Al2O(OH)6", "space_group": "Aea2", "property": "elastic stiffness", "method": {"name": "r²SCAN, from the stresses under strains of about 1% with the atoms relaxed, at 0 K", "program": "dft", "known_error": "In our tests of r²SCAN on semiconductors and insulators without moments, the bulk modulus was typically 6% from the measured one (167 crystals), and the shear modulus 4%, mostly too high (57)."}, "notes": ["The constants are the independent ones, in Voigt's notation, with x along a and y in the plane of a and b.", "The first three moduli are a polycrystal's, as Hill's means of Reuss's and Voigt's bounds, and they give the sound speeds and the Debye temperature. The hydrostatic bulk modulus is a single crystal's, in the limit of zero pressure. The minimum conductivity is Cahill's estimate of what vibrations alone would carry in the same solid fully disordered, at high temperature, and isn't the crystal's.", "An elastically stable crystal can still have unstable vibrations.", "The remaining notes are on the crystal's structure and ground state.", "The gap in r²SCAN is typically 20 to 30% too narrow, by our tests."], "structure": {"cell": {"a": 10.092, "b": 7.53, "c": 9.983}, "sites": [["K", "8b", 0.1988, 0.03, 0], ["Al", "8b", 0.0063, 0.2099, 0.263], ["O", "4a", 0, 0, 0.195], ["O", "8b", 0.0663, 0.2218, 0.429], ["O", "8b", 0.1207, 0.3338, 0.164], ["O", "8b", 0.147, 0.1769, 0.7569], ["H", "8b", 0.0086, 0.1816, 0.5002], ["H", "8b", 0.1278, 0.4578, 0.1938], ["H", "8b", 0.2257, 0.2407, 0.7262]], "relaxed_in": "r²SCAN", "starting_structure": "a calculated one from the Open Quantum Materials Database"}, "values": {"bulk_modulus_GPa": 33.9, "shear_modulus_GPa": 16.3, "young_modulus_GPa": 42.1, "poisson_ratio": 0.29, "elastically_stable": true, "elastic_constants_GPa": {"C11": 65.1, "C12": 12.6, "C13": 15.2, "C22": 89.0, "C23": 17.9, "C33": 62.7, "C44": 14.1, "C55": 11.4, "C66": 8.6}, "density_g_per_cm3": 2.19, "hydrostatic_bulk_modulus_GPa": 33.5, "bulk_modulus_bounds_GPa": [33.5, 34.2], "shear_modulus_bounds_GPa": [14.4, 18.2], "universal_anisotropy_index": 1.4, "bulk_over_shear_modulus": 2.08, "young_moduli_along_x_y_z_GPa": [60.6, 82.8, 56.6], "linear_compressibilities_along_x_y_z_per_TPa": [11.3, 7.4, 11.1], "longitudinal_sound_speed_km_per_s": 5.04, "transverse_sound_speed_km_per_s": 2.73, "mean_sound_speed_km_per_s": 3.04, "debye_temperature_K": 406, "minimum_lattice_thermal_conductivity_W_per_m_K": 1.2}, "measured": ["Measured on K2Al2O4(H2O)3 (phase not stated): density 2.13 g/cm³ (298 K)."], "ground_state": {"method": "r²SCAN", "program": "dft", "energy_above_hull_meV_per_atom": 0, "magnetic_order": "none"}, "run_times": {"this_property": ["r²SCAN relaxation in a fixed cell for the elastic constants, 5 runs (34 atoms, 48 k-points): from 84 s to 2.8 min (both of those: 6 steps) on 4 vCPUs (Intel Xeon), summing to 11 min.", "r²SCAN relaxation in a fixed cell for the elastic constants, 2 runs (34 atoms, 48 k-points): 7 s (1 step) and 26 s (6 steps) on 16 vCPUs (AMD EPYC).", "Together these used 51 vCPU-minutes."]}}